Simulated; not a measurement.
{"formula": "Zr4VRu5", "space_group": "P4/mmm", "property": "electric field gradients and quadrupole couplings", "method": {"name": "r²SCAN", "program": "dft", "known_error": "In our tests on 74 crystals, none a known magnet or with a U, 83 quadrupole couplings lay typically 10% from the measured ones, but small ones can be far off, and in four salts with nearly degenerate d orbitals Fe's Mössbauer splittings were mostly 1.6 to 3 times too large."}, "notes": ["The gradients are for atoms at rest. Vzz is the tensor's principal value of largest size. A coupling is the size of eQVzz/h, for the isotope's tabulated quadrupole moment Q (Stone, IAEA, INDC(NDS)-0833, 2021). A site's number counts its element's sites in the structure's order.", "The gradients are those of the magnetic state, whose order, uneven filling of the orbitals or slight distortion can give a site a gradient or an asymmetry that the structure's symmetry forbids. Where it makes a site's atoms differ, the largest is given. An NQR line leaves out the hyperfine field of that order, which would split it.", "The remaining notes are on the crystal's structure and ground state.", "r²SCAN can give a metal moments that are too large, or that the real one lacks, and can choose the wrong order."], "caution": "Some of these results are doubtful; see the notes after them.", "structure": {"cell": {"a": 3.223, "c": 15.943}, "sites": [["Zr", "2g", 0, 0, 0.1906], ["Zr", "2g", 0, 0, 0.3969], ["V", "1a", 0, 0, 0], ["Ru", "1d", 0.5, 0.5, 0.5], ["Ru", "2h", 0.5, 0.5, 0.0888], ["Ru", "2h", 0.5, 0.5, 0.2943]], "relaxed_in": "r²SCAN", "starting_structure": "a guess, made by putting other elements into a known structure and scaling its cell"}, "values": {"sites": {"Zr1": {"Vzz_1e21_V_per_m2": null}, "Zr2": {"Vzz_1e21_V_per_m2": -0.28, "asymmetry": 0.11, "isotope": "91Zr", "quadrupole_coupling_size_MHz": 1.18, "highest_NQR_line_MHz": 0.354}, "V": {"Vzz_1e21_V_per_m2": -4.85, "asymmetry": 0.09, "Vzz_axis": "along c", "isotope": "51V", "quadrupole_coupling_size_MHz": 6.1, "highest_NQR_line_MHz": 1.31}, "Ru1": {"Vzz_1e21_V_per_m2": 1.7, "asymmetry": 0.17, "isotope": "101Ru", "quadrupole_coupling_size_MHz": 18.9, "highest_NQR_line_MHz": 5.65}, "Ru2": {"Vzz_1e21_V_per_m2": -6.8, "asymmetry": 0.03, "isotope": "101Ru", "quadrupole_coupling_size_MHz": 75.7, "highest_NQR_line_MHz": 22.7}, "Ru3": {"Vzz_1e21_V_per_m2": 1.85, "asymmetry": 0.15, "isotope": "101Ru", "quadrupole_coupling_size_MHz": 20.6, "highest_NQR_line_MHz": 6.15}}}, "ground_state": {"method": "r²SCAN", "program": "dft", "energy_above_hull_meV_per_atom": 53, "magnetic_order": "antiferromagnetic"}, "notes_on_the_results": {"notes": ["In 10²¹ V/m², Vzz comes out as +0.11 (asymmetry 0.37) at Zr1. That isn't given as a value, since it changes much with the k-points.", "By Löwdin's projections, V's d orbitals hold 3.72 electrons, and dxy + dx²−y² − (dxz + dyz)/2 − dz² is −0.29, with z along the axis of Vzz. These counts move charge from anions to cations, so they compare only between sites with like neighbours, and to about 0.03 electron. A positive imbalance makes Vzz more positive, but uneven p orbitals, which aren't counted, often outweigh it.", "At Zr2, Ru1, Ru2 and Ru3, a coarser mesh of k-points may change the gradient by up to a quarter, or by 0.04 × 10²¹ V/m² where it is small."]}, "run_times": {"this_property": ["r²SCAN single point with electric field gradients, 2 runs (20 atoms, spin-polarised): 64 s (256 k-points) and 2.2 min (560 k-points) on 16 vCPUs (Intel Xeon).", "r²SCAN single point (20 atoms, 256 k-points, spin-polarised): 41 s on 16 vCPUs (AMD EPYC).", "Together these used 64 vCPU-minutes."]}}